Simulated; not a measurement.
{"formula": "LaNi2Ge2", "space_group": "P4/nmm", "property": "plasma frequency and Fermi velocity", "method": {"name": "r²SCAN", "program": "The DFT code and BoltzTraP2 26.3.1", "known_error": "In our tests on 28 metals, its plasma frequencies missed the measured ones by 13% in the median and were mostly too high, most of all in the magnets Fe and FeSn, at 1.7 and 2.6 times the measured."}, "notes": ["BoltzTraP2 interpolated the bands from 765 irreducible k-points. The sums over the Fermi surface are at 300 K, without spin–orbit coupling. The plasma frequency is Drude's, unscreened. All electrons are taken to have one mean free path λ, which isn't calculated. Correlations that make electrons heavier are left out."], "values": {"plasma_frequency_eV": 4.35, "rms_fermi_velocity_1e5_m_per_s": 4.32, "resistivity_times_mean_free_path_1e-16_ohm_m2": 11.8, "lowest_plasma_frequency_eV": 3.23, "highest_plasma_frequency_eV": 4.82, "resistivity_times_mean_free_path_along_best_axis_1e-16_ohm_m2": 9.61, "resistivity_times_mean_free_path_along_worst_axis_1e-16_ohm_m2": 22.0}, "structure": {"origin_choice": 2, "cell": {"a": 4.197, "c": 9.69}, "sites": [["La", "2c", 0.25, 0.25, 0.2492], ["Ni", "2a", 0.75, 0.25, 0], ["Ni", "2c", 0.25, 0.25, 0.6227], ["Ge", "2b", 0.75, 0.25, 0.5], ["Ge", "2c", 0.25, 0.25, 0.8762]], "relaxed_in": "r²SCAN", "starting_structure": "a calculated one from the Open Quantum Materials Database"}, "ground_state": {"method": "r²SCAN", "program": "dft", "energy_above_hull_meV_per_atom": 0, "magnetic_order": "none"}, "notes_on_the_results": {"notes": ["The plasma frequency is 4.82 eV in the ab plane and 3.23 along c, with a root mean square of 4.35. On their own k-mesh, these sums have 0.66 states per eV and atom at the Fermi level.", "The resistivity times λ is 9.61 × 10⁻¹⁶ Ω m² in the ab plane and 22.0 along c, with a harmonic mean of 11.8."]}, "run_times": {"this_property": ["r²SCAN single point with band energies (10 atoms, 256 k-points, bands at 56 k-points): 16 s on 4 vCPUs (AMD EPYC).", "r²SCAN single point with band energies, 6 runs (10 atoms, 256 k-points): from 10 s (bands at 126 k-points) to 18 s (bands at 320 k-points) on 16 vCPUs (AMD EPYC), summing to 96 s.", "BoltzTraP2, band interpolation and Boltzmann transport, 4 runs (10 atoms, 7 bands): from 4 s (56 irreducible k-points) to 7 s (765 irreducible k-points) on 4 vCPUs (Intel Xeon), summing to 22 s.", "Together these used 28 vCPU-minutes."]}}